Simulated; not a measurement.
{"formula": "CsTl2VSe4", "space_group": "I-42m", "property": "band gap", "method": {"name": "HSE06, without phonons or spin–orbit coupling, but for the values that name the coupling", "program": "dft", "known_error": "We have no test on such crystals, and in our tests on other compounds of early transition metals HSE06 was usually wider than the measured gap, mostly an edge of absorption, by 0.4 to 1.0 eV."}, "notes": ["The change that spin–orbit coupling makes to the gap is from HSE06 made self-consistent with it.", "Coordinates of k are in the reciprocal axes of the conventional cell."], "structure": {"cell": {"a": 7.745, "c": 8.463}, "sites": [["Cs", "2a", 0, 0, 0], ["Tl", "4c", 0, 0.5, 0], ["V", "2b", 0, 0, 0.5], ["Se", "8i", 0.174, 0.174, 0.3514]], "relaxed_in": "r²SCAN+rVV10", "starting_structure": "a calculated one from the Open Quantum Materials Database"}, "values": {"band_gap_eV": 2.4, "gap_type": "direct", "valence_top_at": "zone-boundary point k = (0.5, 0.5, 0)", "conduction_bottom_at": "zone-boundary point k = (0.5, 0.5, 0)", "least_direct_gap_eV": 2.4, "band_gap_with_spin_orbit_eV": 2.36, "least_direct_gap_with_spin_orbit_eV": 2.36}, "ground_state": {"method": "r²SCAN+rVV10", "program": "dft", "energy_above_hull_meV_per_atom": 15, "band_gap_eV": 1.87, "band_gap_with_spin_orbit_eV": 1.84, "magnetic_order": "none"}, "run_times": {"this_property": ["HSE06 single point with band energies (8 atoms, 45 k-points, bands at 5 k-points): 32 s on 16 vCPUs (Intel Xeon).", "HSE06 single point (8 atoms, 16 k-points): 11 s on 16 vCPUs (Intel Xeon).", "HSE06+SOC single point (8 atoms, 16 k-points): 84 s on 16 vCPUs (Intel Xeon).", "Together these used 34 vCPU-minutes."]}}